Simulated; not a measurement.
{"formula": "Zr4O", "space_group": "R-3", "property": "surface energy and work function", "of": {"face": "(0 0 0 1)", "termination": "3 Zr, with O at 1.32 Å, 3 Zr at 2.62 Å and O at 3.91 Å beneath it as cut"}, "method": {"name": "r²SCAN on a slab", "program": "dft", "known_error": "In our r²SCAN tests, work functions were 0.2 eV too low on average and up to 0.7 (37 faces of 16 crystals), and five elements' mean surface energies within 21% of measurement; compounds' are untested."}, "notes": ["The surface stress is rough: in our test on one face of a metal, it went from 0.8 to 1.9 N/m with the mesh and the thickness.", "The cut breaks 32.5 Zr–Zr (3.16 to 3.17 Å) bonds per nm², for the two new faces together.", "The slab is bare and stoichiometric. A learned potential (PET-OMat) chose its cut and starting positions, from which r²SCAN relaxed it. A reconstruction may have been missed, and no other thickness was tried."], "structure": {"cell": {"a": 5.653, "c": 31.114}, "sites": [["Zr", "18f", 0.0011, 0.3302, 0.2076], ["Zr", "18f", 0.0016, 0.3427, 0.3747], ["O", "3a", 0, 0, 0], ["O", "6c", 0, 0, 0.25]], "relaxed_in": "r²SCAN", "starting_structure": "a calculated one from the Materials Project", "slab": {"atoms": 15, "thickness_A": 10.4, "surface_cell": {"a": 5.65, "b": 5.65, "gamma": 120.0}}}, "values": {"surface_energy_J_per_m2": 1.99, "work_function_eV": 4.27, "tensile_surface_stress_averaged_over_directions_N_per_m": 1.3, "outer_atoms_move_out_from_slab_middle_A": {"Zr": -0.08}}, "ground_state": {"method": "r²SCAN", "program": "dft", "energy_above_hull_meV_per_atom": 0, "magnetic_order": "none"}, "notes_on_the_results": {"notes": ["Another cut of this face gives 1.81 J/m², as the mean of its two sides.", "Another cut of this face gives 1.82 J/m², as the mean of its two sides."]}, "run_times": {"this_property": ["The learned potential PET-OMat, first guess at the structure, which DFT may not use (15 atoms): 10 s on 4 vCPUs (Intel Xeon).", "The learned potential PET-OMat, screening and relaxations of candidate slabs, 4 runs (at most 112 atoms): from 31 s (1 face) to 5.5 min (16 faces) on 16 vCPUs, summing to 9.1 min.", "r²SCAN relaxation in a fixed cell (15 atoms, 49 k-points, cell with vacuum, 5 steps): 51 s on 4 vCPUs (Intel Xeon 6975P-C).", "r²SCAN relaxation in a fixed cell, 6 runs (cell with vacuum): from 7 s (15 atoms, 49 k-points, 4 steps) to 6.2 min (90 atoms, 16 k-points, 7 steps) on 16 vCPUs (Intel Xeon), summing to 17 min.", "r²SCAN single point (15 atoms, 100 k-points, cell with vacuum): 36 s on 4 vCPUs (Intel Xeon 6975P-C).", "r²SCAN single point, 7 runs: from 11 s (15 atoms, 100 k-points, cell with vacuum) to 2.6 min (45 atoms, 50 k-points, cell with vacuum) on 16 vCPUs, summing to 12 min.", "r²SCAN single point, 3 runs (15 atoms, 700 k-points): 1.8 to 2.9 min each on 4 vCPUs, summing to 6.5 min.", "r²SCAN single point (30 atoms, 420 k-points): 80 s on 16 vCPUs (AMD EPYC).", "Together these used 11 vCPU-hours.", "These runs were for 7 cuts of its faces together."]}}